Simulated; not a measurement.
{"material": "amorphous Sn₅₂Ga₂₉Mg₁₉ oxide", "nominal_atomic_percent": {"Ga": 10.88, "Mg": 7.13, "O": 62.48, "Sn": 19.51}, "how_its_cells_were_made": "The learned potential PET-MAD-S 1.6 cooled 6 melts of about 99 atoms (starting temperature 3200 to 3800 K) at 71 to 83 K/ps, with its pressure corrected to DFT's, to 45% of their starting temperature, and then to 300 K in a few ps. VASP, in r²SCAN+rVV10 without spin, then relaxed each glass's atoms and volume at 0 K. Springs kept the hot anions from pairing. So fast a quench leaves more disorder than a real glass has, and the composition may really crystallise or unmix.", "cells": 6, "density": {"method": "The volume that VASP's r²SCAN+rVV10 gave after the learned potential's quench.", "known_error": "It was 4% from the measured density (root mean square) in 45 oxide glasses and dense films.", "g_per_cm3": 5.76}, "thermal_conductivity": {"method": "Calculated by the harmonic theory of Allen and Feldman, in r²SCAN+rVV10 without spin, by our plane-wave PAW DFT code. That relaxed each cell's atoms again at its volume, to 0.003 eV/Å, and found its force constants by perturbation theory, at 500 eV and Γ. They were interpolated to 4×4×4 wavevectors, with the long-ranged forces of the Born charges. A mode's diffusivity sums its couplings to the others by the heat flux, and we gave that sum's delta function a Gaussian's standard deviation of 1.1 to 1.2 meV, which is four spacings of the lower half of the modes. The modes have Bose–Einstein statistics, and the structure is frozen at every temperature. Anharmonicity, the long free paths of sound waves, any electrons' heat and a film's interfaces are left out.", "known_error": "It usually reads low, and it failed its check on films. For about 55 bulk oxide glasses at room temperature, it gave a median 0.8 of the measured value, and 0.65 to 1.1 for eight in ten. About a quarter of those were measured as diffusivities, which we multiplied by our own heat capacities. For 19 oxide and nitride films the median was 0.8 too, but that range was 0.5 to 1.6, and it predicted the changes between one laboratory's films no better than assuming none. In–Zn and In–Ga–Zn oxides read 0.45 to 0.75, and no oxide of Hf or Zr could be checked. Other temperatures are nearly unchecked, and the cold values can be much lower still, as Si₃N₄'s was at 100 K.", "numerical_tests": "In tests on three to fourteen oxide cells each, other k-points, a higher cutoff or HSE06 moved the value at 300 K by under 2%. Twice the atoms moved Al₂O₃'s by 2%, and SiO₂'s by −1 ± 8%. VASP's force constants, with our own sum, agreed within 3% in two cells.", "at_300_k_w_per_m_k": 0.843, "its_standard_error_over_the_cells": 0.02, "by_cell_at_300_k_w_per_m_k": {"1": 0.851, "2": 0.866, "3": 0.786, "4": 0.884, "5": 0.873, "6": 0.798}, "thermal_diffusivity_at_300_k_mm2_per_s": 0.333, "by_temperature_w_per_m_k": {"100 K": 0.438, "150 K": 0.597, "200 K": 0.709, "250 K": 0.788, "300 K": 0.843, "400 K": 0.911, "500 K": 0.949, "600 K": 0.971}}, "minimum_thermal_conductivity": {"method": "Cahill and Pohl's formula, for comparison, with the speeds of sound from Voigt's averages of VASP's r²SCAN+rVV10 elastic constants. For those a learned potential proposed how the ions follow a strain.", "known_error": "For about 75 oxides and nitrides, the value at 300 K was a median 1.0 times the measured one, and 0.7 to 1.6 for eight in ten. Such cells' Young's moduli average about a fifth under the measured ones, so the speeds are probably a tenth low.", "longitudinal_and_transverse_speeds_km_per_s": [5.41, 2.84], "at_300_k_w_per_m_k": 1.0, "at_high_temperature_w_per_m_k": 1.2}, "thermodynamics": {"method": "Our harmonic sums over the same r²SCAN+rVV10 modes of our DFT code, at constant volume.", "known_error": "They weren't checked against measurements. They leave out anharmonicity, expansion, the glass transition and the configurational entropy.", "heat_capacity_j_per_g_k": {"100 K": 0.174, "150 K": 0.267, "200 K": 0.341, "250 K": 0.397, "300 K": 0.438, "400 K": 0.491, "500 K": 0.521, "600 K": 0.539}, "vibrational_entropy_at_300_k_j_per_k_and_mole_of_atoms": 18.9, "zero_point_energy_mev_per_atom": 69.9}, "vibrations": {"method": "Our sums over the same harmonic r²SCAN+rVV10 modes and Allen–Feldman diffusivities of our DFT code, with the cells pooled. A participation ratio is 1 where all atoms share a mode's energy equally.", "known_error": "They weren't checked against measurements. In four cells of various glasses, VASP's wavenumbers agreed within about 5 cm⁻¹ (root mean square). So small a cell describes the lowest band poorly, and overstates a localised mode's participation ratio.", "columns": ["per cent of the modes", "their mean diffusivity in mm²/s", "per cent of the conductivity at 300 K", "their mean participation ratio at Γ", "per cent of the infrared intensity at Γ, by the Born charges of every cell"], "by_wavenumber_per_cm": {"0 to 50": [1.2, 1.117, 5.2, 0.17, 0.2], "50 to 100": [6.1, 0.577, 13.8, 0.27, 0.8], "100 to 150": [9.1, 0.457, 16.2, 0.31, 1.7], "150 to 200": [9.4, 0.401, 14.3, 0.38, 3.2], "200 to 250": [9.3, 0.339, 11.5, 0.4, 6.2], "250 to 300": [8.1, 0.3, 8.5, 0.4, 7.3], "300 to 350": [7.2, 0.252, 6.0, 0.36, 8.8], "350 to 400": [6.5, 0.217, 4.4, 0.31, 8.1], "400 to 450": [6.2, 0.214, 3.8, 0.3, 12.3], "450 to 500": [6.2, 0.246, 4.0, 0.29, 12.5], "500 to 550": [6.5, 0.249, 3.9, 0.28, 12.1], "550 to 600": [5.8, 0.246, 3.1, 0.25, 9.2], "600 to 650": [5.3, 0.218, 2.3, 0.22, 6.0], "650 to 700": [4.5, 0.182, 1.5, 0.19, 4.7], "700 to 750": [4.1, 0.157, 1.0, 0.14, 3.6], "750 to 800": [3.1, 0.1, 0.4, 0.08, 2.4], "800 to 850": [1.2, 0.034, 0.1, 0.03, 0.8], "850 to 900": [0.2, 0.01, 0.0, 0.02, 0.3]}}, "dielectric_response": {"method": "Perturbation theory in r²SCAN+rVV10 by our DFT code, on a shifted 2×2×2 mesh, with the ions' part from the harmonic modes at Γ. One soft mode can dominate that part in a cell, so these are medians over every cell.", "known_error": "These weren't themselves checked against measurements. In 356 oxide cells both constants were a median 2% above those of a method in VASP, whose static constant erred by about 25% against measured oxides. That one was 1.6 to 1.8 times too high for five of nine films with much La or Zr, and only 0.4 to 0.6 of the four highest measured constants, those of Nb₂O₅, SrTa₂O₆, LaLuO₃ and a bismuth borate.", "electronic_dielectric_constant": 3.89, "static_dielectric_constant": 13.3, "mean_born_charges_e": {"Ga": 3.0, "Mg": 2.19, "O": -2.02, "Sn": 4.0}}, "run_times": ["r²SCAN+rVV10 relaxation, perturbation theory with a field and Allen–Feldman sums in our DFT code, 6 runs (96 to 104 atoms): 473 to 784 s each on 16 vCPUs (AMD EPYC)."]}